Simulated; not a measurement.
{"formula": "CaMnIn4O8", "space_group": "R3m", "property": "altermagnetism and spin splitting", "method": {"name": "r²SCAN+U (U = 1.7 eV on Mn)", "program": "dft", "known_error": "Its classing of a given order agreed with a second analysis for all 137 antiferromagnets in our tests, so it is as sure as the calculated order and structure."}, "notes": ["These values belong to the calculated collinear order, which may well not be the real one, and another order would have others.", "The remaining notes are on the crystal's structure and ground state.", "r²SCAN+U can choose the wrong magnetic order, or give one to a crystal that really has none."], "caution": "The crystal's structure or ground state is in some doubt; see the notes after the results.", "values": {"is_altermagnet": false, "largest_spin_moment_within_a_sphere_μB": 4.22}, "structure": {"cell": {"a": 6.502, "c": 15.73}, "sites": [["Ca", "3a", 0, 0, 0], ["Mn", "3a", 0, 0, 0.3752], ["In", "3a", 0, 0, 0.7572], ["In", "9b", 0.164, 0.836, 0.2121], ["O", "3a", 0, 0, 0.1397], ["O", "3a", 0, 0, 0.6216], ["O", "9b", 0.1558, 0.8442, 0.4662], ["O", "9b", 0.1845, 0.8155, 0.9555]], "relaxed_in": "r²SCAN+U (U = 1.7 eV on Mn)", "starting_structure": "a calculated one from the Alexandria database"}, "ground_state": {"method": "r²SCAN+U", "program": "dft", "energy_above_hull_meV_per_atom": 54, "magnetic_order": "antiferromagnetic", "kind_of_order_is_decided_in_this_method": false}, "notes_on_the_results": {"notes": ["In the calculated order, spins are opposed in 2/3 of the Mn–Mn pairs at 6.45 Å and in 2/3 at 6.50 Å. The real crystal's pattern can be another.", "It isn't an altermagnet, since a translation takes one spin's atoms to the other's, which makes the two spins' bands the same at every k-point. None of the orders that were searched is one.", "The remaining notes are on the crystal's structure and ground state.", "The magnetic order is undecided, since the lowest states are too close to rank with confidence.", "The crystal comes out as a metal with its U, which suits insulators: a U favours moments, and an order of charges or orbitals that would open a gap can be missed."]}}